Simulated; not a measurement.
{"formula": "Zr3NiAl3Ge2", "space_group": "P-62m", "property": "optical response and colour of a metal", "method": {"name": "r²SCAN", "program": "dft", "known_error": "In our tests on 21 metals, its reflectance near 633 nm missed the measured one by 4 percentage points in the median, but by 19 to 28 in copper, TiN and AuAl₂, and in an earlier test by 38 in VN."}, "notes": ["The spectrum is that of independent particles, without local fields or spin–orbit coupling. The free electrons' damping isn't calculated, but taken as 0.1 eV. The transitions between bands are smeared by 0.1 eV, and their lifetimes, which would smooth peaks and dips, are left out.", "A reflectance is a flat surface's at normal incidence, and the colour is that of its mirror reflection in daylight. They and ε are means over polarisations. The film is free-standing and has that mean ε, and the sunlight is AM1.5G. The sphere is far smaller than the wavelength, and a value for a range is a mean over photon energy. The dip is the lowest clear local minimum from 390 to 750 nm, and its place is only rough.", "The lowest plasmon is taken as the first energy at which ε₁ rises through zero with an ε₂ under 2, or under 5 if that zero is sharp. The strongest peak of energy loss can lie far higher. Over 8 eV ε₁ often grazes zero, so the plasmon can be many eV wide, and another zero could have counted. Its energy hasn't been tested against measurement."], "structure": {"cell": {"a": 6.755, "c": 3.843}, "sites": [["Zr", "3f", 0.392, 0, 0], ["Ni", "1a", 0, 0, 0], ["Al", "3g", 0.7656, 0, 0.5], ["Ge", "2d", "1/3", "2/3", 0.5]], "relaxed_in": "r²SCAN", "starting_structure": "a calculated one from the Alexandria database"}, "values": {"unscreened_plasma_energy_of_free_electrons_eV": 2.64, "least_unscreened_plasma_energy_over_polarisations_eV": 1.77, "polarisation_of_plasmon_and_onset": "across c", "lowest_plasmon_eV": 17.26, "interband_onset_eV": null, "reflectance_percent": {"450 nm": 48, "550 nm": 49, "633 nm": 53, "650 nm": 54}, "permittivity_at_633_nm": {"ε1": 3.5, "ε2": 22}, "dip_in_reflectance": {"wavelength_nm": 520, "reflectance_percent": 46}, "interband_ε2": {"0.5 eV": 42, "0.75 eV": 34, "1 eV": 23, "1.25 eV": 26, "1.5 eV": 29, "2 eV": 21, "3 eV": 19, "5 eV": 14}, "colour_CIELAB": {"L*": 76, "a*": 4, "b*": 1, "C*": 4}, "sunlight_absorbed_by_an_opaque_piece_percent": 47, "daylight_through_a_10_nm_film_percent": 24, "width_of_hyperbolic_range_eV": 0.0, "absorption_of_a_small_sphere_in_water_um2_per_um3": {"400 to 700 nm": 11, "700 to 1350 nm": 3.8}, "mean_interband_ε2_from_800_to_2500_nm": 29}, "ground_state": {"method": "r²SCAN", "program": "dft", "energy_above_hull_meV_per_atom": 29, "magnetic_order": "none"}, "notes_on_the_results": {"notes": ["The free electrons' plasma energy is 2.64 eV (3.0 across c and 1.8 along c). The plasmon is given for light polarised across c, where the crystal conducts best. That polarisation's ε₁ first rises through zero at 0.57 eV, but with an ε₂ of 39 that is too damped to count as a plasmon. The lowest zero that is sharp, or has little loss, is the plasmon at 17.26 eV.", "Up to 8 eV, the mean ε₂ of the transitions between bands has a local peak of 32 at 1.6 eV. For light polarised across c, the ε₂ of the transitions between bands is already over 1 at 0.3 eV, the lowest energy that is looked at, so no onset is given. A clear window, in which it stays under 1 just above the plasmon, is looked for only where the plasmon lies under 5 eV.", "The absorption of a small sphere of it in water has no strong, clear peak between 0.5 and 5 eV, but rises to 38 μm² per μm³ by 5 eV. The sphere's plasmon needs ε₁ near −3.5 and a small ε₂.", "From 3.48 eV to 4.02 eV, ε₁ is negative for one polarisation and positive for another, and that is the widest of several such stretches. But to count as hyperbolic it has to be larger in size than ε₂ in both, and no such range is 0.05 eV wide. Within that stretch it comes nearest at 3.88 eV, where ε is 2.2 + 13i across c and −1.5 + 15i along c."]}, "run_times": {"this_property": ["r²SCAN single point with independent-particle optics (9 atoms, 539 k-points, 112 bands, k·p interpolation between the k-points): 73 s on 4 vCPUs (AMD EPYC)."]}}